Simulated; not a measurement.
{"formula": "Sc4Bi3Sb", "space_group": "P2/c", "property": "Bader charges", "method": {"name": "r²SCAN+rVV10, with Bader's analysis of the density", "program": "our DFT code", "known_error": "In our tests on over 100 crystals, our DFT code's and VASP's mean charges of an element differed by 0.01 e in the median, and by about 0.3 e at most, in perchlorates, where our DFT code's match a calculation with all the electrons."}, "notes": ["A Bader charge is not an oxidation state: in a salt it's usually smaller, and in an alloy it also counts how the atoms share the space.", "Our own script averages the atoms' charges, and gives any maximum of the density on a bond between two like atoms of a non-metal or metalloid to those atoms.", "Electrons between the atoms, as in an electride, count as an atom's unless the density has a maximum there.", "The values leave out spin–orbit coupling."], "structure": {"cell": {"a": 7.294, "b": 8.41, "c": 7.292, "beta": 109.47}, "sites": [["Sc", "4g", 0.2519, 0.1278, 0.0027], ["Sc", "4g", 0.2549, 0.3777, 0.4996], ["Bi", "2e", 0, 0.1251, 0.25], ["Bi", "2e", 0, 0.6249, 0.25], ["Bi", "2f", 0.5, 0.8749, 0.25], ["Sb", "2f", 0.5, 0.3752, 0.25]], "relaxed_in": "r²SCAN+rVV10", "starting_structure": "a calculated one from the Alexandria database"}, "values": {"mean_charges_e": {"Sc": 1.56, "Bi": -1.53, "Sb": -1.65}, "mean_basin_volumes_Å3": {"Sc": 12.6, "Bi": 40.3, "Sb": 39.4}}, "ground_state": {"method": "r²SCAN+rVV10", "program": "our DFT code", "energy_above_hull_meV_per_atom": 7, "magnetic_order": "none"}, "run_times": {"this_property": ["Our DFT code, r²SCAN+rVV10 single point with Bader charges (16 atoms, 210 k-points): 33 s on 16 vCPUs (Intel Xeon)."]}}